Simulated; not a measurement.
{"material": "amorphous Al₇₇Si₂₃ oxide", "family": "silicate glasses and oxynitrides", "design": {"base": "Al", "second": "Si", "second_percent": 23, "third": null, "third_percent": 0, "fourth": null, "fourth_percent": 0, "nitrogen": 0}, "nominal_atomic_percent": {"Al": 29.45, "O": 61.76, "Si": 8.8}, "method": "One cell of this glass, which learned potentials quenched from the melt and DFT then relaxed. One cell's values scatter about the glass's. Springs kept the hot anions from pairing. So fast a quench leaves more disorder than a real glass has, and the composition may really crystallise or unmix. VASP then calculated the cells in r²SCAN+rVV10 at one k-point, without spin. A learned potential proposes how the ions follow a strain or a field, and directions in which it slides are pinned. That can leave one cell's modulus a fifth too high. The moduli are Voigt's averages, an upper bound. Neighbours are counted within 1.32 times the cation's usual distance to its three nearest anions, and their means are over the cations. The mean bond length averages each kind of bond's median. The formation energy is from the elements' crystals and molecules, with no correction. The electrons' responses are plain r²SCAN's. The spectrum is of independent electrons on a finer mesh, with the empty bands raised by HSE06's shift. Tauc's line is fitted where α is 30,000 to 200,000 per cm, and no gap is given where it ends well below the cells' lowest transitions. The index is at 633 nm, from ε∞ in a finite field, with that spectrum's dispersion.", "check_against_measurements": {"summary": "Against measurements on dense films and bulk glasses of oxides and oxynitrides, this method's mean error, and its root-mean-square error in a change, were: density 1% low and 5% (45 cases); Young's modulus 18% low and 21% (29 cases); index 1% high and 3% (34 cases); dielectric constant κ 3% low and 37% (76 cases); Tauc gap 13% low and 23% (31 cases, and 1 with no value). Over amorphous materials of all sorts, they were 1% high and 2% for 50 bond lengths, and 1% high and 13% for 53 coordination numbers. No formation energy or thermal conductivity was compared.", "properties": {"density": {"bar": "met", "least_change_taken_as_resolved": "12%"}, "Young's modulus": {"bar": "missed, with an error in a change of 21% (23% among films), against a bar of 11% and 64% for predicting no change", "least_change_taken_as_resolved": "26%"}, "refractive index": {"bar": "missed, with an error in a change of 4.1% among films, against a bar of 3.5% and 19% for predicting no change", "least_change_taken_as_resolved": "7%"}, "dielectric constant κ": {"bar": "missed, with an error in a change of 37% (45% among films), against a bar of 15% and 90% for predicting no change", "least_change_taken_as_resolved": "45%"}, "Tauc gap": {"bar": "missed, with an error in a change of 23%, against a bar of 9% and 39% for predicting no change", "least_change_taken_as_resolved": "26%"}, "mean bond length": {"bar": "missed, with an error in a change of 2.7% among films, against a bar of 2% and 22% for predicting no change", "least_change_taken_as_resolved": "4%"}, "mean coordination number": {"bar": "missed, with an error in a change of 13% (15% among films), against a bar of 10% and 69% for predicting no change", "least_change_taken_as_resolved": "17%"}}}, "atoms_in_the_cell": {"Al": 30, "O": 63, "Si": 9}, "density_g_per_cm3": 2.825, "youngs_modulus_gpa": 131.099, "mean_coordination": 4.513, "mean_bond_length_angstrom": 1.781, "formation_energy_ev_per_atom": -3.131, "static_dielectric_constant": 6.367, "refractive_index": 1.604, "tauc_gap_ev": 5.868, "bulk_modulus_gpa": 91.946, "shear_modulus_gpa": 51.926, "electronic_dielectric_constant": 2.537, "hse06_gap_between_levels_at_gamma_ev": 5.64, "failures": [], "structure_from_the_learned_potential": {"cubic_cell_side_angstrom": 10.697, "positions_angstrom": {"Al": [[6.568, 6.572, 4.777], [7.104, 4.344, 7.645], [9.88, 7.619, 4.304], [0.931, 2.184, 4.69], [4.223, 2.753, 0.526], [4.14, 10.588, 2.16], [6.648, 0.944, 3.934], [7.892, 8.863, 10.055], [1.221, 7.161, 7.002], [2.282, 5.167, 5.005], [8.411, 2.843, 4.884], [1.062, 6.946, 2.286], [10.551, 9.649, 0.288], [3.815, 7.303, 3.317], [10.27, 6.994, 10.108], [1.388, 1.512, 1.775], [2.275, 4.383, 0.771], [0.1, 4.344, 3.164], [8.125, 5.445, 10.143], [5.115, 10.643, 10.21], [7.662, 9.298, 5.799], [9.774, 2.788, 7.34], [7.116, 2.542, 10.383], [9.654, 0.207, 5.183], [4.393, 5.951, 6.252], [5.582, 4.061, 4.71], [0.974, 10.052, 3.039], [8.307, 5.522, 2.848], [5.686, 5.031, 1.596], [3.875, 8.26, 8.589]], "O": [[0.273, 0.129, 1.537], [2.59, 6.087, 6.543], [10.113, 6.157, 3.025], [6.242, 10.086, 5.114], [5.49, 3.831, 7.863], [6.042, 1.549, 9.289], [8.546, 7.227, 10.196], [6.553, 2.651, 4.577], [4.935, 7.123, 7.566], [0.522, 0.312, 4.418], [3.963, 4.49, 1.259], [4.846, 7.014, 4.795], [2.45, 0.249, 2.549], [7.533, 5.434, 1.179], [4.533, 1.64, 7.075], [7.784, 3.843, 9.37], [2.443, 1.943, 5.494], [3.615, 10.243, 5.847], [0.502, 8.409, 3.256], [3.857, 7.262, 10.015], [6.748, 10.082, 10.661], [0.064, 7.171, 5.759], [3.948, 4.493, 5.165], [8.286, 3.498, 6.618], [7.11, 7.683, 6.238], [2.228, 8.517, 7.784], [9.32, 9.655, 9.331], [3.803, 2.737, 9.512], [6.905, 0.071, 2.46], [1.13, 5.107, 1.835], [4.332, 9.865, 8.891], [2.691, 7.661, 1.767], [10.14, 2.074, 5.748], [6.875, 8.582, 8.636], [8.041, 6.912, 3.946], [9.083, 9.21, 4.784], [7.292, 5.984, 8.353], [9.612, 1.467, 8.45], [8.364, 1.116, 4.393], [2.246, 0.622, 7.785], [6.252, 5.232, 5.972], [0.442, 6.592, 8.551], [4.994, 6.859, 1.812], [4.432, 9.34, 0.87], [9.969, 5.204, 10.155], [0.148, 10.006, 7.328], [8.825, 9.527, 0.977], [0.562, 2.551, 2.937], [0.316, 7.887, 0.647], [4.589, 1.041, 0.866], [5.977, 3.373, 0.761], [4.81, 0.752, 3.705], [8.455, 10.512, 6.815], [2.352, 6.413, 3.787], [0.173, 3.988, 7.869], [8.184, 1.501, 0.578], [8.975, 4.002, 3.608], [6.239, 5.081, 3.378], [1.859, 4.818, 9.849], [2.359, 2.618, 0.913], [4.161, 9.096, 3.498], [1.163, 9.972, 9.803], [0.954, 4.119, 4.734]], "Si": [[6.585, 7.321, 7.762], [4.913, 2.448, 8.428], [0.516, 4.955, 9.053], [3.999, 7.775, 0.809], [9.511, 10.628, 8.056], [4.657, 10.114, 4.656], [7.745, 0.06, 1.125], [1.52, 9.981, 8.262], [3.172, 0.991, 6.527]]}}, "structure_relaxed_by_dft": {"cubic_cell_side_angstrom": 10.676, "positions_angstrom": {"Al": [[6.559, 6.565, 4.775], [7.091, 4.338, 7.616], [9.848, 7.609, 4.293], [0.925, 2.189, 4.677], [4.213, 2.744, 0.512], [4.136, 10.569, 2.151], [6.628, 0.946, 3.938], [7.877, 8.835, 10.056], [1.21, 7.158, 6.983], [2.27, 5.153, 4.998], [8.398, 2.835, 4.868], [1.057, 6.931, 2.286], [10.529, 9.625, 0.298], [3.806, 7.284, 3.312], [10.26, 6.974, 10.084], [1.382, 1.509, 1.762], [2.275, 4.38, 0.773], [0.091, 4.34, 3.151], [8.117, 5.426, 10.116], [5.113, 10.62, 10.187], [7.643, 9.287, 5.794], [9.752, 2.79, 7.329], [7.119, 2.533, 10.354], [9.64, 0.21, 5.179], [4.377, 5.942, 6.244], [5.567, 4.056, 4.7], [0.972, 10.032, 3.037], [8.277, 5.516, 2.841], [5.683, 5.015, 1.588], [3.865, 8.248, 8.563]], "O": [[0.263, 0.132, 1.539], [2.575, 6.081, 6.531], [10.089, 6.146, 3.028], [6.222, 10.072, 5.115], [5.481, 3.819, 7.848], [6.048, 1.533, 9.262], [8.537, 7.204, 10.175], [6.536, 2.646, 4.57], [4.919, 7.114, 7.547], [0.529, 0.318, 4.414], [3.96, 4.479, 1.262], [4.837, 7.0, 4.787], [2.446, 0.247, 2.531], [7.521, 5.421, 1.17], [4.54, 1.619, 7.043], [7.789, 3.824, 9.335], [2.444, 1.955, 5.468], [3.58, 10.214, 5.827], [0.5, 8.391, 3.255], [3.861, 7.245, 9.984], [6.74, 10.066, 10.65], [0.036, 7.158, 5.757], [3.935, 4.487, 5.154], [8.27, 3.495, 6.594], [7.099, 7.673, 6.236], [2.221, 8.508, 7.765], [9.3, 9.633, 9.328], [3.793, 2.698, 9.477], [6.873, 0.06, 2.47], [1.125, 5.099, 1.829], [4.314, 9.857, 8.867], [2.685, 7.643, 1.759], [10.116, 2.068, 5.739], [6.841, 8.557, 8.653], [8.022, 6.914, 3.936], [9.06, 9.2, 4.774], [7.271, 5.967, 8.343], [9.593, 1.474, 8.445], [8.345, 1.108, 4.385], [2.231, 0.64, 7.768], [6.242, 5.224, 5.963], [0.453, 6.58, 8.532], [4.988, 6.838, 1.808], [4.429, 9.321, 0.862], [9.963, 5.181, 10.126], [0.143, 9.988, 7.317], [8.806, 9.493, 0.998], [0.558, 2.55, 2.924], [0.317, 7.866, 0.653], [4.59, 1.04, 0.861], [5.968, 3.368, 0.733], [4.789, 0.756, 3.701], [8.428, 10.492, 6.816], [2.341, 6.401, 3.781], [0.196, 3.975, 7.838], [8.174, 1.499, 0.596], [8.952, 3.993, 3.594], [6.239, 5.071, 3.368], [1.882, 4.812, 9.826], [2.355, 2.616, 0.903], [4.158, 9.073, 3.482], [1.158, 9.957, 9.792], [0.939, 4.112, 4.726]], "Si": [[6.567, 7.307, 7.756], [4.915, 2.426, 8.398], [0.537, 4.94, 9.028], [3.996, 7.755, 0.803], [9.486, 10.609, 8.054], [4.639, 10.089, 4.647], [7.731, 0.054, 1.144], [1.52, 9.971, 8.249], [3.161, 0.994, 6.505]]}}, "run_times": ["melt and quench on the learned potential PET-MAD-S 1.6 (with VASP's single points, to correct its pressure), 3 runs (102 atoms): 2,771 to 3,004 s each on 4 vCPUs (Intel Xeon).", "r²SCAN+rVV10 relaxation in VASP, 6 runs (102 atoms): 172 to 324 s each on 16 vCPUs (AMD EPYC, Intel Xeon).", "r²SCAN response to a field in VASP, 4 runs (102 atoms): 372 to 565 s each on 16 vCPUs (AMD EPYC, Intel Xeon).", "r²SCAN+rVV10 force constants in VASP, 4 runs (102 atoms): 400 to 535 s each on 16 vCPUs (AMD EPYC, Intel Xeon).", "r²SCAN+rVV10 elastic constants in VASP, 6 runs (102 atoms): 483 to 1,765 s each on 16 vCPUs (AMD EPYC, Intel Xeon).", "HSE06 levels in VASP, 4 runs (102 atoms): 85 to 141 s each on 16 vCPUs (AMD EPYC, Intel Xeon).", "r²SCAN optical spectrum in VASP, 4 runs (102 atoms): 399 to 533 s each on 16 vCPUs (AMD EPYC, Intel Xeon).", "melt and quench on the learned potential PET-MAD-S 1.6, 3 runs (102 atoms): 2,827 to 3,025 s each on 4 vCPUs (Intel Xeon)."]}